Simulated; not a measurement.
{"formula": "CsLu5Se8", "space_group": "C2/m", "property": "electric field gradients and quadrupole couplings", "method": {"name": "r²SCAN+rVV10", "program": "dft", "known_error": "In our tests on 74 crystals, 83 quadrupole couplings of various elements lay typically 10% from the measured ones, and within 25% four times in five, though small ones can be far off."}, "notes": ["The gradients are for atoms at rest. Vzz is the tensor's principal value of largest size. A coupling is the size of eQVzz/h, for the isotope's tabulated quadrupole moment Q (Stone, IAEA, INDC(NDS)-0833, 2021). A site's number counts its element's sites in the structure's order.", "Spin–orbit coupling is left out, which can move the gradients at and beside Lu. In our tests it moved some heavy elements' by next to nothing, and Bi's in Bi₂Se₃ by over half.", "The remaining notes are on the crystal's structure and ground state.", "The gap in r²SCAN+rVV10 is typically 20 to 30% too narrow, by our tests."], "caution": "Some of these results are doubtful; see the notes after them.", "values": {"sites": {"Cs": {"Vzz_1e21_V_per_m2": 7.79, "asymmetry": 0.68, "Vzz_axis": "along b", "isotope": "133Cs", "quadrupole_coupling_size_MHz": 0.646, "highest_NQR_line_MHz": 0.132}, "Lu1": {"Vzz_1e21_V_per_m2": -2.84, "asymmetry": 0.86, "isotope": "175Lu", "quadrupole_coupling_size_MHz": 240, "highest_NQR_line_MHz": 47.3}, "Lu2": {"Vzz_1e21_V_per_m2": 3.11, "asymmetry": 0.33, "isotope": "175Lu", "quadrupole_coupling_size_MHz": 262, "highest_NQR_line_MHz": 55.6}, "Lu3": {"Vzz_1e21_V_per_m2": -4.14, "asymmetry": 0.97, "isotope": "175Lu", "quadrupole_coupling_size_MHz": 349, "highest_NQR_line_MHz": 67.3}, "Se1": {"Vzz_1e21_V_per_m2": -3.77, "asymmetry": 0.58}, "Se2": {"Vzz_1e21_V_per_m2": -5.83, "asymmetry": 0.97}, "Se3": {"Vzz_1e21_V_per_m2": 1.7, "asymmetry": 0.04}, "Se4": {"Vzz_1e21_V_per_m2": 1.64, "asymmetry": 0.57}}}, "structure": {"cell": {"a": 20.547, "b": 4.019, "c": 9.859, "beta": 103.79}, "sites": [["Cs", "2a", 0, 0, 0], ["Lu", "2d", 0, 0.5, 0.5], ["Lu", "4i", 0.1564, 0, 0.4615], ["Lu", "4i", 0.2031, 0, 0.8439], ["Se", "4i", 0.0766, 0, 0.6558], ["Se", "4i", 0.2678, 0, 0.3477], ["Se", "4i", 0.3329, 0, 0.0019], ["Se", "4i", 0.4162, 0, 0.6863]], "relaxed_in": "r²SCAN+rVV10", "starting_structure": "a guess, made by putting other elements into a known structure and scaling its cell"}, "ground_state": {"method": "r²SCAN+rVV10", "program": "dft", "energy_above_hull_meV_per_atom": 4, "magnetic_order": "none"}, "notes_on_the_results": {"notes": ["Where the asymmetry is near 1, Vzz's sign and axis say little."]}, "run_times": {"this_property": ["r²SCAN+rVV10 single point with electric field gradients (14 atoms, 108 k-points): 30 s on 16 vCPUs (Intel Xeon)."]}}